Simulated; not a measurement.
{"material": "amorphous SiO₂/largely crystalline HfO₂ with an oxide layer of 50% Ac and 50% Sn", "family": "dipole layers between amorphous silica and largely crystalline hafnia", "design": {"dopant": "Ac", "codopant": "Sn", "share": 50}, "added_cations_1e14_per_cm2": {"Ac": 3.63, "Sn": 3.63}, "method": "Learned potentials made this structure. NEP89 quenched the two films, and PET-MAD relaxed them, and then, with every mass set to 25 u, melted the middle of the stack at 5000 K, held it at 3200 K for 4.5 ps, cooled it to 1400 K in 9 ps and then to 100 K, and relaxed it. r²SCAN at 500 eV (PAW, Γ point, dipole correction) then relaxed it for up to 12 steps, towards 0.12 eV/Å. Atoms tagged 0 stayed where the potentials put them, and those tagged 2 moved as one body. The undoped stacks' and crystalline oxides' values were calculated beforehand in the DFT code, with the same PAW files. A threshold shift is the vacuum step of a blank, which is the same stack with a layer of HfO₂, less this stack's.", "check_against_measurements": "This method missed its check: for six elements, differences between mean shifts were 0.32 V off, where 0.25 was allowed and predicting no change gives 0.44. That supports a large change's direction, and not its size. The other quantities are unchecked. No measured shift was compared for Ac. No measured shift was compared for Sn.", "limits": "There is no silicon channel, gate metal or fixed charge, and the layer was put at the interface by hand. The potentials have no explicit long-range electrostatics. PET-MAD's energies favour large dipoles more than r²SCAN's do, so it probably exaggerates differences between layers. The slab's free faces can set its gap. The melt's height is fixed by an assumed volume for each oxide, which the added thickness mostly repeats.", "note": "This is one small glass. Its step scatters from glass to glass by 0.6 to 1.2 V, depending on the layer, so only the mean of many is a prediction. A state's shares are as the DFT code divides it among the atoms, and another division would give other shares.", "zero_of_the_shifts": "The blank only adds HfO₂ to HfO₂, which should shift nothing, yet its vacuum step lies 0.26 ± 0.05 V from that of the stack with no layer, for an unknown cause. So the zero of these shifts is unsure by about that much, and those from the blank were mostly more negative than the measured ones.", "threshold_shift_of_all_cells_V": {"mean": -0.503, "standard_error": 0.077, "cells": 111, "mean_from_the_stack_with_no_layer": -0.244}, "r2SCAN": {"vacuum_step_hafnia_less_silica_eV": -0.818, "slab_gap_eV": 3.256, "highest_filled_state_shares": {"O": 0.95, "Si": 0.0, "Hf": 0.05, "Sn": 0.0, "Ac": 0.0}, "lowest_empty_state_shares": {"O": 0.58, "Si": 0.04, "Hf": 0.06, "Sn": 0.3, "Ac": 0.02}, "threshold_shift_V": -1.011, "largest_force_left_eV_per_angstrom": 0.111, "dopants": {"Ac": {"effective_coordination_number": 7.08, "oxygen_bond_angstrom": 2.613, "share_of_its_oxygens_on_Si": 0.33, "share_of_its_oxygens_on_Hf": 0.78}, "Sn": {"effective_coordination_number": 4.39, "oxygen_bond_angstrom": 1.993, "share_of_its_oxygens_on_Si": 0.61, "share_of_its_oxygens_on_Hf": 0.5}}, "Si_O_Si_bridges": 40, "oxygens_on_one_Si": 16, "O_O_bonds": 0}, "structure_from_the_learned_potentials": {"cell_angstrom": [10.5, 10.5, 29.0], "elements": "O O Si O O Si O O O O Si Si O Si O O Si Si Si O Si O O O Si Si O O O O Si Si O O O O Si O O O O O Si O Si Si O Si O O O O Si O O O O O O O O Si O Si Si Si O O Si O O O O O Hf O O O O O O Hf Hf Hf Hf O Hf Hf O O O O O O O Hf O Hf O O O O O O Hf O Hf Hf O O Hf O Hf O O O O O Hf Hf Hf O O Hf O O O Hf O O O Hf Hf O O Hf O O O O Hf Hf O O Sn O Ac O O O O O O O O Ac Sn O Sn O Ac Ac Sn O O O", "tags": "1001110011011110011100101001010001101000000101000011000101100111111101012112212121111221111122222121122112221122212211111111222211122122121122221111111111111111111111", "positions_angstrom": [[2.295, 6.633, 12.554], [4.109, 6.675, 7.24], [1.584, 4.051, 7.764], [9.845, 0.421, 12.189], [7.905, 7.592, 13.399], [1.168, 3.813, 10.765], [2.352, 7.379, 5.487], [8.678, 5.124, 7.381], [3.328, 1.655, 9.94], [8.699, 3.608, 9.478], [1.629, 8.667, 6.208], [9.489, 7.453, 13.831], [10.376, 7.495, 12.494], [1.655, 8.931, 9.394], [6.706, 10.14, 12.215], [1.655, 8.47, 7.834], [7.398, 9.168, 8.297], [2.882, 9.857, 16.051], [0.482, 0.72, 11.108], [4.019, 5.374, 10.559], [3.836, 0.393, 6.065], [2.869, 3.189, 7.296], [3.108, 2.968, 15.12], [0.127, 3.354, 7.6], [5.075, 8.062, 15.035], [7.943, 5.652, 6.017], [7.91, 9.407, 5.197], [1.283, 7.615, 10.287], [6.96, 10.434, 7.377], [3.163, 9.504, 9.642], [5.672, 6.67, 7.66], [6.789, 10.482, 5.756], [5.194, 10.15, 5.515], [0.658, 10.192, 9.849], [1.905, 0.802, 11.951], [5.534, 3.272, 6.422], [1.006, 6.716, 11.623], [0.074, 8.82, 5.72], [6.182, 8.06, 8.356], [6.534, 6.389, 6.329], [7.602, 4.289, 5.144], [2.514, 9.981, 5.814], [3.943, 3.288, 6.066], [5.466, 0.174, 9.909], [9.007, 8.393, 5.922], [6.886, 0.11, 10.687], [3.984, 0.674, 7.671], [2.973, 6.073, 6.234], [8.116, 2.613, 7.047], [3.692, 1.853, 5.312], [8.258, 3.563, 12.17], [1.721, 4.242, 9.348], [9.042, 3.619, 7.895], [3.614, 4.779, 5.412], [7.008, 1.477, 5.111], [6.216, 1.946, 14.644], [8.846, 6.849, 5.37], [2.381, 3.362, 11.772], [0.672, 3.89, 17.001], [8.65, 8.45, 7.521], [5.913, 5.393, 8.628], [4.01, 0.343, 9.249], [0.275, 2.396, 10.774], [7.733, 3.112, 10.69], [3.047, 1.889, 11.505], [5.593, 5.138, 10.226], [0.461, 5.155, 11.375], [6.216, 3.658, 10.476], [7.038, 2.917, 5.881], [7.785, 9.577, 9.799], [1.665, 5.462, 6.986], [4.383, 1.722, 12.357], [0.768, 5.956, 23.882], [6.237, 4.665, 19.092], [5.705, 0.854, 19.384], [8.408, 7.697, 21.873], [5.688, 0.701, 22.069], [4.15, 6.016, 17.805], [8.453, 2.445, 23.828], [2.541, 8.171, 18.659], [0.763, 2.456, 23.887], [7.907, 3.959, 19.884], [4.386, 7.683, 19.379], [9.579, 5.124, 16.445], [4.01, 4.765, 15.808], [0.761, 9.458, 23.889], [7.16, 4.196, 23.455], [6.271, 5.911, 17.49], [7.29, 10.033, 19.378], [4.471, 9.655, 20.055], [8.488, 0.674, 14.794], [4.426, 5.997, 20.336], [8.408, 4.194, 21.87], [8.452, 9.442, 23.834], [5.687, 4.201, 22.065], [1.91, 7.707, 23.46], [0.438, 0.704, 22.071], [2.0, 2.332, 16.883], [3.158, 7.712, 21.873], [7.26, 2.078, 19.784], [2.006, 4.816, 19.46], [8.408, 0.693, 21.875], [5.687, 7.704, 22.067], [4.466, 2.392, 20.122], [7.2, 2.304, 16.343], [0.436, 7.706, 22.073], [4.572, 2.452, 22.354], [7.159, 7.697, 23.458], [2.477, 5.98, 15.63], [4.668, 7.806, 13.501], [1.908, 0.706, 23.463], [8.457, 5.941, 23.828], [9.824, 2.451, 22.357], [8.744, 1.278, 17.322], [6.011, 2.45, 23.882], [3.204, 9.458, 23.833], [4.648, 4.825, 13.799], [9.542, 8.826, 14.746], [0.334, 3.95, 19.095], [3.883, 4.267, 19.401], [9.95, 10.362, 16.14], [3.55, 3.53, 17.503], [9.704, 2.554, 20.193], [8.86, 0.674, 19.341], [3.159, 4.204, 21.869], [3.209, 5.956, 23.823], [3.206, 2.459, 23.831], [9.826, 5.95, 22.356], [8.827, 4.042, 18.083], [8.114, 6.413, 16.976], [10.013, 9.694, 20.3], [9.822, 9.453, 22.36], [7.157, 0.696, 23.46], [3.308, 0.084, 14.685], [6.015, 5.95, 23.879], [4.576, 5.953, 22.351], [6.076, 4.167, 16.29], [0.438, 4.201, 22.071], [5.857, 1.38, 17.512], [1.336, 2.074, 18.786], [1.913, 4.204, 23.458], [4.571, 9.454, 22.358], [6.01, 9.449, 23.886], [3.158, 0.71, 21.876], [4.355, 1.678, 14.28], [6.173, 6.022, 11.53], [9.912, 2.35, 13.576], [3.906, 8.551, 16.145], [9.651, 6.031, 14.581], [9.872, 9.644, 17.943], [1.437, 9.068, 16.114], [9.543, 5.49, 20.099], [6.222, 7.582, 18.643], [8.602, 3.62, 15.285], [2.879, 0.416, 17.294], [8.814, 7.751, 19.137], [1.951, 7.212, 17.033], [6.199, 9.228, 15.141], [4.176, 6.207, 12.388], [7.653, 1.516, 10.622], [7.096, 5.133, 13.724], [1.901, 10.407, 19.742], [7.626, 9.602, 13.831], [5.545, 6.604, 15.617], [0.687, 1.317, 15.615], [0.169, 6.541, 17.531]]}, "structure_after_r2SCAN": {"cell_angstrom": [10.5, 10.5, 29.0], "elements": "O O Si O O Si O O O O Si Si O Si O O Si Si Si O Si O O O Si Si O O O O Si Si O O O O Si O O O O O Si O Si Si O Si O O O O Si O O O O O O O O Si O Si Si Si O O Si O O O O O Hf O O O O O O Hf Hf Hf Hf O Hf Hf O O O O O O O Hf O Hf O O O O O O Hf O Hf Hf O O Hf O Hf O O O O O Hf Hf Hf O O Hf O O O Hf O O O Hf Hf O O Hf O O O O Hf Hf O O Sn O Ac O O O O O O O O Ac Sn O Sn O Ac Ac Sn O O O", "tags": "1001110011011110011100101001010001101000000101000011000101100111111101012112212121111221111122222121122112221122212211111111222211122122121122221111111111111111111111", "positions_angstrom": [[2.508, 6.541, 12.543], [4.109, 6.675, 7.24], [1.584, 4.051, 7.764], [9.849, 0.371, 12.204], [8.263, 7.726, 13.258], [1.2, 3.763, 10.745], [2.352, 7.379, 5.487], [8.678, 5.124, 7.381], [3.267, 1.606, 9.933], [8.803, 3.643, 9.48], [1.629, 8.667, 6.208], [9.824, 7.564, 13.742], [10.694, 7.602, 12.395], [1.753, 8.863, 9.401], [6.802, 10.258, 12.201], [1.655, 8.47, 7.834], [7.398, 9.168, 8.297], [3.34, 9.864, 15.884], [0.506, 0.633, 11.119], [4.142, 5.258, 10.642], [3.836, 0.393, 6.065], [2.869, 3.189, 7.296], [3.555, 2.959, 15.02], [0.127, 3.354, 7.6], [5.54, 8.11, 14.911], [7.943, 5.652, 6.017], [7.91, 9.407, 5.197], [1.522, 7.481, 10.216], [6.96, 10.434, 7.377], [3.247, 9.469, 9.618], [5.672, 6.67, 7.66], [6.789, 10.482, 5.756], [5.194, 10.15, 5.515], [0.719, 10.066, 9.91], [1.91, 0.768, 12.006], [5.534, 3.272, 6.422], [1.236, 6.66, 11.596], [0.074, 8.82, 5.72], [6.182, 8.06, 8.356], [6.534, 6.389, 6.329], [7.602, 4.289, 5.144], [2.514, 9.981, 5.814], [3.943, 3.288, 6.066], [5.501, 0.234, 9.894], [9.007, 8.393, 5.922], [6.935, 0.154, 10.65], [3.984, 0.674, 7.671], [2.973, 6.073, 6.234], [8.116, 2.613, 7.047], [3.692, 1.853, 5.312], [8.476, 3.506, 12.135], [1.76, 4.226, 9.346], [9.042, 3.619, 7.895], [3.614, 4.779, 5.412], [7.008, 1.477, 5.111], [6.612, 2.004, 14.438], [8.846, 6.849, 5.37], [2.355, 3.297, 11.813], [1.2, 3.935, 16.875], [8.65, 8.45, 7.521], [5.913, 5.393, 8.628], [4.036, 0.343, 9.246], [0.337, 2.31, 10.717], [7.867, 3.092, 10.691], [3.059, 1.841, 11.513], [5.703, 5.11, 10.231], [0.564, 5.129, 11.399], [6.36, 3.649, 10.481], [7.038, 2.917, 5.881], [7.791, 9.559, 9.795], [1.665, 5.462, 6.986], [4.468, 1.747, 12.233], [1.398, 5.933, 23.735], [6.783, 4.592, 18.916], [6.294, 0.827, 19.231], [9.038, 7.674, 21.727], [6.318, 0.678, 21.922], [4.689, 5.979, 17.688], [9.083, 2.422, 23.681], [3.072, 8.169, 18.524], [1.393, 2.433, 23.74], [8.465, 3.945, 19.752], [4.907, 7.651, 19.265], [10.084, 5.176, 16.336], [4.479, 4.741, 15.746], [1.391, 9.435, 23.742], [7.791, 4.173, 23.308], [6.779, 5.911, 17.363], [7.881, 10.029, 19.229], [5.066, 9.627, 19.909], [8.826, 0.79, 14.77], [5.042, 5.957, 20.202], [9.039, 4.171, 21.723], [9.083, 9.419, 23.687], [6.318, 4.178, 21.918], [2.54, 7.684, 23.313], [1.068, 0.681, 21.924], [2.472, 2.342, 16.768], [3.788, 7.69, 21.726], [7.824, 2.065, 19.661], [2.587, 4.843, 19.328], [9.038, 0.67, 21.728], [6.318, 7.682, 21.92], [5.043, 2.35, 19.981], [7.668, 2.277, 16.139], [1.066, 7.683, 21.926], [5.203, 2.429, 22.208], [7.789, 7.674, 23.311], [2.974, 6.001, 15.529], [4.964, 7.81, 13.436], [2.538, 0.683, 23.316], [9.088, 5.918, 23.682], [10.454, 2.428, 22.21], [9.235, 1.336, 17.211], [6.642, 2.427, 23.735], [3.834, 9.435, 23.686], [5.015, 4.814, 13.732], [9.909, 8.947, 14.627], [0.897, 4.001, 18.984], [4.451, 4.237, 19.281], [10.367, 10.439, 16.037], [4.06, 3.49, 17.398], [10.264, 2.572, 20.061], [9.444, 0.691, 19.221], [3.789, 4.181, 21.722], [3.839, 5.933, 23.677], [3.836, 2.436, 23.684], [10.456, 5.927, 22.209], [9.402, 4.111, 17.993], [8.62, 6.419, 16.885], [10.607, 9.701, 20.169], [10.452, 9.43, 22.213], [7.787, 0.673, 23.313], [3.741, 0.064, 14.498], [6.645, 5.927, 23.732], [5.206, 5.93, 22.204], [6.546, 4.189, 16.117], [1.068, 4.178, 21.924], [6.383, 1.353, 17.357], [1.874, 2.107, 18.677], [2.543, 4.181, 23.311], [5.201, 9.431, 22.211], [6.641, 9.426, 23.739], [3.789, 0.687, 21.729], [4.766, 1.672, 14.129], [6.337, 6.063, 11.439], [10.354, 2.458, 13.523], [4.385, 8.582, 16.043], [10.014, 6.141, 14.48], [10.429, 9.724, 17.825], [1.902, 9.07, 15.935], [10.15, 5.501, 20.001], [6.74, 7.556, 18.541], [9.073, 3.68, 15.192], [3.353, 0.427, 17.115], [9.352, 7.783, 19.022], [2.446, 7.276, 16.88], [6.634, 9.301, 14.943], [4.41, 6.193, 12.413], [7.768, 1.509, 10.486], [7.464, 5.226, 13.648], [2.51, 10.445, 19.614], [8.055, 9.773, 13.626], [6.066, 6.672, 15.498], [1.126, 1.356, 15.49], [0.685, 6.59, 17.393]]}, "run_times": ["melt and quench of 2 cells with the learned potential PET-MAD, 64 runs (166 atoms): 2,729 to 7,114 s each on 4 vCPUs (AMD EPYC, Intel Xeon).", "r²SCAN relaxation, 127 runs (166 atoms): 375 to 3,554 s each on 16 vCPUs (AMD EPYC, Intel Xeon).", "HSE06 single point, 3 runs (166 atoms): 745 to 1,917 s each on 16 vCPUs (AMD EPYC, Intel Xeon)."]}